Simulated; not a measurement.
{"formula": "Gd3Pt2Tl3", "space_group": "P-62m", "property": "plasma frequency and Fermi velocity", "method": {"name": "r²SCAN", "program": "The DFT code and BoltzTraP2 26.3.1", "known_error": "In our tests on 28 metals, its plasma frequencies missed the measured ones by 13% in the median and were mostly too high, most of all in the magnets Fe and FeSn, at 1.7 and 2.6 times the measured."}, "notes": ["BoltzTraP2 interpolated the bands from 1797 irreducible k-points. The sums over the Fermi surface are at 300 K, without spin–orbit coupling. The plasma frequency is Drude's, unscreened. All electrons are taken to have one mean free path λ, which isn't calculated. Correlations that make electrons heavier are left out.", "These are the figures of the magnetic order that is given, and can change much with that order.", "The remaining notes are on the crystal's structure and ground state.", "r²SCAN can choose the wrong magnetic order in a metal."], "caution": "The crystal's structure or ground state is in some doubt; see the notes after the results.", "values": {"plasma_frequency_eV": 2.96, "rms_fermi_velocity_1e5_m_per_s": 3.9, "resistivity_times_mean_free_path_1e-16_ohm_m2": 24.6, "lowest_plasma_frequency_eV": 2.3, "highest_plasma_frequency_eV": 3.97, "resistivity_times_mean_free_path_along_best_axis_1e-16_ohm_m2": 15.2, "resistivity_times_mean_free_path_along_worst_axis_1e-16_ohm_m2": 35.7}, "structure": {"cell": {"a": 7.819, "c": 3.674}, "sites": [["Gd", "3f", 0.42, 0, 0], ["Pt", "2d", "1/3", "2/3", 0.5], ["Tl", "3g", 0.7659, 0, 0.5]], "relaxed_in": "r²SCAN", "starting_structure": "a calculated one from the Alexandria database"}, "ground_state": {"method": "r²SCAN", "program": "dft", "energy_above_hull_meV_per_atom": 0, "magnetic_order": "antiferromagnetic"}, "notes_on_the_results": {"notes": ["The plasma frequency is 2.30 eV in the ab plane and 3.97 along c, with a root mean square of 2.96. On their own k-mesh, these sums have 0.54 states per eV and atom at the Fermi level.", "The resistivity times λ is 35.7 × 10⁻¹⁶ Ω m² in the ab plane and 15.2 along c, with a harmonic mean of 24.6.", "The remaining notes are on the crystal's structure and ground state.", "A non-collinear magnetic order, of which none was calculated, is likely to be lower."]}, "run_times": {"this_property": ["r²SCAN single point with band energies, 13 runs (16 atoms, 512 k-points, spin-polarised): from 2.2 min (bands at 449 k-points) to 12 min (bands at 258 k-points) on 16 vCPUs, summing to 62 min.", "BoltzTraP2, band interpolation and Boltzmann transport, 5 runs (16 atoms): from 4 s (14 bands, 40 irreducible k-points) to 24 s (16 bands, 1,797 irreducible k-points) on 4 vCPUs (AMD EPYC), summing to 51 s.", "Together these used 17 vCPU-hours."]}}